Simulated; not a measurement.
{"formula": "Mg7Ti", "space_group": "Fm-3m", "property": "magnetocrystalline anisotropy and orbital moments", "method": {"name": "r²SCAN with spin–orbit coupling, in the projected form, by second variation, summed by tetrahedra", "program": "dft", "known_error": "On 20 ferromagnetic metals in our tests, given their measured structures and orders, it had the measured easy direction for 16 and the anisotropy constant within a factor of two for 10, but another order can reverse its sign. r²SCAN has no unique form for spins that can tilt. On 60 random magnets with small cells, in the DFT code but with smearing, older PAW data and coarser k-meshes, the spin–orbit part in its multicollinear form, which we trust less, differed from the projected form's by a median of 21%, and had the other sign for 6. In the projected form, second variation came within 10% of self-consistent runs for 56 of the 58 of those that had both."}, "notes": ["The anisotropy is for 0 K, and includes the dipolar energy. We haven't tested the orbital moments against measurements.", "The remaining notes are on the crystal's structure and ground state.", "r²SCAN can give a metal moments that are too large, or that the real one lacks, and can choose the wrong order."], "caution": "The crystal's structure or ground state is in some doubt; see the notes after the results.", "values": {"anisotropy_constant_MJ_per_m3": 0.0005, "anisotropy_energy_meV_per_magnetic_atom": 0.0005, "easy_axis": "c", "direction_is_clear_of_the_k_point_error": false, "orbital_moments_μB": {"spins along c": {"Ti": -0.023}, "spins along a": {"Ti": -0.023}}}, "structure": {"cell": {"a": 8.869}, "sites": [["Mg", "4a", 0, 0, 0], ["Mg", "24d", 0, 0.25, 0.25], ["Ti", "4b", 0.5, 0.5, 0.5]], "relaxed_in": "r²SCAN", "starting_structure": "a calculated one from the Alexandria database"}, "ground_state": {"method": "r²SCAN", "program": "dft", "energy_above_hull_meV_per_atom": 76, "magnetic_order": "antiferromagnetic"}, "notes_on_the_results": {"notes": ["In the calculated order, spins are opposed in 2/3 of the Ti–Ti pairs at 6.27 Å and in none at 8.87 Å. The real crystal's pattern can be another.", "Spin–orbit coupling is added to the collinear state by second variation. In r²SCAN the spin moments within atomic spheres are Ti ±1.63 μB.", "The easy axis comes out as c. Spins at right angles to it, along a, cost 0.0005 meV per magnetic atom more, so K = 0.0005 MJ/m³, to within about 0.0004 from the k-points and how they are summed. K is too near its error, so which direction is easier isn't settled. The order has less symmetry than the crystal, and this is for the domain whose spins are reversed by the shortest step along [011] and kept by that along [110].", "In meV per magnetic atom, the energy along a less that along c is made of +0.0044 from spin–orbit coupling in second variation with smearing, +0.0002 from removing the smearing and −0.0041 from the dipolar fields between the atoms (without a sample's shape). Half the change in each element's spin–orbit energy is Mg −0.0017, Ti +0.0061. That splits what two elements cause together equally between them, and would add up to the first part if second order were exact.", "Orbital moments are means over a site's atoms, projected on orthogonalised (Löwdin) atomic orbitals, in second variation, and positive where parallel to the atom's spin.", "The dipolar part is summed over the spin density of the run without spin–orbit coupling. It leaves out each atom's field on itself, taking an atom to be all the points that lie nearest to it. With touching spheres as the atoms, it would be −0.0037 meV per magnetic atom, in place of −0.0041.", "In its projected form, r²SCAN sees the spin density only along the direction that is being tested, so a tilt of the spins away from that direction has no exchange field.", "The finest k-mesh has 864 points. The directions' energies are summed on it by tetrahedra, which have no smearing but converge more slowly with the k-mesh. The density, the spin and orbital moments and the elements' shares have a Gaussian smearing of 0.1 eV. The PAW data and the cutoff, of 396 eV, are the defaults of the DFT code.", "The remaining notes are on the crystal's structure and ground state.", "Learned potentials relaxed some other structures of this formula and put them higher, and DFT didn't calculate them, so one may still be lower.", "In its magnetic order, a distortion strains the crystal by up to 2.1%, which is averaged out in the structure that is given."]}, "run_times": {"this_property": ["r²SCAN single point (16 atoms, 108 k-points, spin-polarised): 17 s on 4 vCPUs (Intel Xeon).", "NumPy and SciPy, dipolar sum over the spin density: 9 s on 4 vCPUs (Intel Xeon).", "r²SCAN single point with force-theorem magnetic anisotropy, continued from the converged state (16 atoms, 108 k-points, 864-point k-mesh for the non-self-consistent bands, spin-polarised): 4.1 min on 4 vCPUs (Intel Xeon).", "Together these used 18 vCPU-minutes."]}}